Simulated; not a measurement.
{"formula": "MnFeP4O12", "space_group": "C2/c", "property": "Bader charges", "method": {"name": "r²SCAN+U (U = 1.7 eV on Mn and 2.5 eV on Fe), with Bader's analysis of the density", "program": "our DFT code", "known_error": "In our tests on over 100 crystals, our DFT code's and VASP's mean charges of an element differed by 0.01 e in the median, and by about 0.3 e at most, in perchlorates, where our DFT code's match a calculation with all the electrons."}, "notes": ["Sites are numbered by element in the order of the structure's list, and are given only where an element's atoms differ by 0.05 e or more.", "A Bader charge is not an oxidation state: in a salt it's usually smaller, and in an alloy it also counts how the atoms share the space.", "Our own script averages the atoms' charges, and gives any maximum of the density on a bond between two like atoms of a non-metal or metalloid to those atoms.", "The remaining notes are on the crystal's structure and ground state.", "In our tests on oxides, the gap in r²SCAN with a U missed measured ones by 0.5 eV on average, and was about as often too wide as too narrow.", "r²SCAN+U can choose the wrong magnetic order, or give one to a crystal that really has none."], "structure": {"cell": {"a": 12.066, "b": 8.459, "c": 10.008, "beta": 119.17}, "sites": [["Mn", "4e", 0, 0.5479, 0.25], ["Fe", "4c", 0.25, 0.25, 0], ["P", "8f", 0.0086, 0.232, 0.476], ["P", "8f", 0.194, 0.0043, 0.6977], ["O", "8f", 0.0393, 0.3722, 0.4135], ["O", "8f", 0.0471, 0.2538, 0.9193], ["O", "8f", 0.0826, 0.1183, 0.163], ["O", "8f", 0.1342, 0.1271, 0.5594], ["O", "8f", 0.2031, 0.4207, 0.8183], ["O", "8f", 0.2285, 0.0808, 0.8453]], "relaxed_in": "r²SCAN+U (U = 1.7 eV on Mn and 2.5 eV on Fe)", "starting_structure": "a guess, made by putting other elements into another crystal's structure, and relaxing or resizing it with learned potentials"}, "values": {"mean_charges_e": {"Mn": 1.65, "Fe": 1.58, "P": 3.89, "O": -1.56}, "charges_of_unlike_sites_e": {"O1": -1.54, "O2": -1.55, "O3": -1.61, "O4": -1.6, "O5": -1.55, "O6": -1.54}, "mean_basin_volumes_Å3": {"Mn": 10.0, "Fe": 9.4, "P": 2.8, "O": 15.8}}, "ground_state": {"method": "r²SCAN+U", "program": "our DFT code", "energy_above_hull_meV_per_atom": 0, "magnetic_order": "antiferromagnetic"}, "run_times": {"this_property": ["Our DFT code, r²SCAN+U single point with Bader charges (72 atoms, 48 k-points, spin-polarised): 4.9 min on 16 vCPUs (AMD EPYC)."]}}